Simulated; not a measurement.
{"material": "amorphous As₁₆Te₅₈Se₂₆", "family": "selector and phase-change alloys", "design": {"base": "Te", "second": "Se", "second_percent": 26, "third": "As", "third_percent": 16, "fourth": null, "fourth_percent": 0}, "nominal_atomic_percent": {"As": 16.0, "Se": 26.0, "Te": 58.0}, "method": "One cell of this glass, which learned potentials quenched from the melt and DFT then relaxed. One cell's values scatter about the glass's. The melts were cooled under a load, which was chosen to bring six trial glasses near their measured densities. So fast a quench leaves more disorder than a real glass has, and the composition may really crystallise or unmix. VASP then calculated the cells in r²SCAN+rVV10 at one k-point, without spin. A learned potential proposes how the ions follow a strain or a field, and directions in which it slides are pinned. That can leave one cell's modulus a fifth too high. The moduli are Voigt's averages, an upper bound. Neighbours are counted within 0.4 Å of the sum of their covalent radii but not across four-membered rings, and their means are over the atoms. The mean bond length averages each kind of bond's median. The formation energy is from the elements' crystals and molecules, with no correction. The electrons' responses are plain r²SCAN's. The spectrum is of independent electrons on a finer mesh, with the empty bands raised by HSE06's shift. Tauc's line is fitted where α is 100,000 to 400,000 per cm. The index is at 1550 nm, from that spectrum alone. The index leaves out the defects' absorption, below the Tauc gap or under 0.25 eV in r²SCAN. A nearly gapless cell's index can be a fifth from the others'.", "check_against_measurements": {"summary": "Against measurements on chalcogenide films and glasses, this method's mean error, and its root-mean-square error in a change, were: density 3% low and 4% (32 cases, and 1 with no value); Young's modulus 14% low and 20% (32 cases); index 7% high and 11% (18 cases); dielectric constant κ 4% high and 24% (8 cases, and 2 with no value); Tauc gap 22% low and 29% (27 cases). Over amorphous materials of all sorts, they were 1% high and 2% for 50 bond lengths, and 1% high and 13% for 53 coordination numbers. Between like materials the Tauc gap did no better than predicting no change. There were too few cases to judge dielectric constant κ. No formation energy or thermal conductivity was compared.", "properties": {"density": {"bar": "met", "least_change_taken_as_resolved": "10%"}, "Young's modulus": {"bar": "missed, with an error in a change of 20%, against a bar of 13% and 44% for predicting no change", "least_change_taken_as_resolved": "22%"}, "refractive index": {"bar": "missed, with an error in a change of 11%, against a bar of 3.5% and 22% for predicting no change", "least_change_taken_as_resolved": "13%"}, "mean bond length": {"bar": "missed, with an error in a change of 2.7% among films, against a bar of 2% and 22% for predicting no change", "least_change_taken_as_resolved": "4%"}, "mean coordination number": {"bar": "missed, with an error in a change of 13% (15% among films), against a bar of 10% and 69% for predicting no change", "least_change_taken_as_resolved": "17%"}}, "failed": {"Tauc gap, between like materials": "an error in a change of 29%, against a bar of 9% and 24% for predicting no change"}}, "atoms_in_the_cell": {"As": 16, "Se": 26, "Te": 58}, "density_g_per_cm3": 5.248, "youngs_modulus_gpa": 16.312, "mean_coordination": 2.28, "mean_bond_length_angstrom": 2.646, "formation_energy_ev_per_atom": 0.072, "bulk_modulus_gpa": 14.133, "shear_modulus_gpa": 6.237, "failures": [], "structure_from_the_learned_potential": {"cubic_cell_side_angstrom": 14.905, "positions_angstrom": {"As": [[6.237, 11.693, 9.514], [1.972, 2.167, 0.239], [9.988, 12.33, 8.498], [3.361, 5.015, 1.75], [4.033, 9.091, 6.854], [12.065, 11.15, 4.019], [3.822, 6.559, 9.67], [0.847, 0.78, 5.665], [2.621, 13.321, 11.571], [7.218, 6.677, 11.395], [0.007, 6.625, 2.49], [8.998, 9.476, 10.43], [7.809, 2.788, 10.536], [0.588, 13.831, 8.566], [8.71, 10.082, 0.287], [3.095, 1.432, 8.972]], "Se": [[12.028, 13.308, 9.439], [9.56, 12.052, 14.329], [3.837, 6.715, 7.244], [6.796, 9.309, 9.282], [9.95, 9.895, 4.341], [0.968, 14.896, 10.695], [1.038, 12.242, 13.169], [5.812, 12.166, 7.218], [12.316, 12.122, 6.177], [14.11, 1.425, 3.956], [4.044, 2.849, 7.114], [6.876, 14.013, 4.13], [3.393, 8.915, 4.602], [10.427, 9.956, 8.58], [2.78, 11.704, 9.904], [1.074, 4.48, 2.406], [9.399, 7.085, 10.359], [6.482, 4.809, 10.137], [8.404, 12.669, 10.268], [10.047, 0.777, 0.358], [2.756, 14.42, 7.553], [3.154, 0.404, 14.035], [14.186, 0.715, 7.578], [4.449, 5.624, 3.861], [3.899, 2.656, 1.786], [9.699, 4.488, 1.272]], "Te": [[13.614, 10.92, 0.411], [11.549, 3.116, 6.247], [5.443, 0.786, 5.531], [3.217, 12.204, 4.333], [11.651, 7.56, 13.772], [7.448, 6.593, 6.305], [6.206, 1.348, 12.029], [1.942, 8.294, 10.349], [10.845, 14.468, 5.219], [3.978, 7.114, 13.19], [0.666, 6.758, 5.04], [7.552, 1.424, 0.56], [13.191, 14.815, 0.23], [0.469, 14.774, 2.136], [12.833, 5.507, 11.362], [3.769, 9.715, 11.86], [1.786, 8.003, 1.067], [5.934, 7.051, 0.215], [3.268, 14.898, 3.576], [3.301, 3.683, 13.404], [11.153, 13.232, 2.666], [10.141, 6.781, 6.903], [7.812, 2.245, 6.822], [0.999, 4.532, 12.04], [11.858, 13.574, 11.943], [11.465, 3.366, 10.098], [11.887, 8.973, 1.288], [9.957, 1.07, 8.161], [6.477, 13.846, 0.877], [0.818, 10.34, 2.16], [8.51, 5.451, 3.369], [5.295, 0.187, 9.708], [14.098, 1.843, 13.359], [0.556, 12.325, 5.305], [9.622, 3.309, 12.335], [11.254, 2.538, 1.989], [14.234, 8.086, 12.789], [1.953, 3.226, 5.682], [2.387, 13.09, 0.26], [13.579, 9.867, 10.824], [12.692, 4.47, 4.046], [6.076, 10.292, 14.426], [6.802, 9.381, 6.262], [13.66, 4.099, 7.969], [6.122, 12.804, 13.208], [2.076, 4.581, 9.512], [7.992, 5.579, 13.659], [13.253, 6.763, 8.764], [5.912, 9.631, 3.536], [6.26, 3.821, 3.816], [11.438, 10.893, 12.606], [9.358, 1.973, 4.318], [13.846, 8.725, 5.842], [8.263, 13.13, 6.075], [8.317, 11.146, 2.78], [12.996, 4.223, 14.244], [11.356, 6.967, 4.36], [0.775, 10.368, 7.254]]}}, "structure_relaxed_by_dft": {"cubic_cell_side_angstrom": 14.993, "positions_angstrom": {"As": [[6.309, 11.806, 9.45], [2.063, 2.052, 0.397], [10.175, 12.463, 8.424], [3.498, 4.862, 1.987], [4.052, 9.125, 6.945], [11.948, 11.415, 3.878], [3.92, 6.79, 9.902], [0.618, 0.607, 5.698], [2.406, 13.262, 11.655], [7.4, 6.891, 11.461], [0.156, 6.587, 2.635], [9.081, 9.642, 10.281], [7.722, 2.985, 10.421], [0.532, 13.84, 8.583], [8.721, 10.076, 0.362], [2.932, 1.444, 8.915]], "Se": [[12.266, 13.166, 9.681], [9.863, 12.066, 14.845], [3.86, 6.78, 7.456], [6.841, 9.381, 9.24], [9.908, 10.109, 4.407], [0.863, 14.889, 10.741], [0.716, 12.352, 13.275], [5.9, 12.287, 7.186], [12.414, 12.095, 6.089], [14.007, 1.424, 3.991], [3.826, 2.861, 7.087], [7.235, 14.338, 4.144], [3.324, 8.82, 4.715], [10.41, 10.066, 8.322], [2.783, 11.78, 9.869], [1.107, 4.418, 2.392], [9.604, 7.276, 10.461], [6.699, 5.151, 9.991], [8.492, 12.756, 10.158], [9.825, 1.113, 0.031], [2.661, 14.479, 7.516], [3.069, 0.257, 14.142], [14.159, 0.649, 7.659], [4.434, 5.295, 4.251], [3.992, 2.487, 1.965], [9.709, 4.606, 1.29]], "Te": [[13.789, 10.554, 0.116], [12.209, 3.484, 6.261], [5.392, 0.692, 5.365], [3.256, 12.007, 4.403], [11.411, 7.421, 13.939], [7.477, 6.628, 6.309], [6.08, 1.652, 11.964], [1.798, 8.269, 10.497], [10.963, 14.721, 5.4], [3.974, 7.227, 13.33], [0.787, 6.659, 5.305], [7.379, 1.496, 0.725], [13.311, 0.036, 0.18], [0.196, 14.792, 2.207], [13.281, 5.417, 11.268], [3.686, 9.819, 11.82], [1.983, 7.87, 1.227], [6.066, 7.177, 0.114], [3.373, 14.706, 3.686], [3.431, 3.734, 13.884], [10.888, 13.622, 2.822], [10.185, 6.773, 6.891], [8.165, 2.456, 7.057], [1.329, 4.567, 12.286], [11.526, 13.512, 12.031], [11.312, 3.481, 9.762], [12.106, 8.642, 1.334], [10.12, 1.19, 8.575], [6.493, 13.925, 0.908], [0.842, 10.267, 2.006], [8.516, 5.498, 3.413], [5.181, 0.317, 9.745], [14.376, 1.965, 13.469], [0.646, 12.14, 5.534], [9.707, 3.39, 12.094], [11.196, 2.516, 1.774], [14.02, 7.949, 12.693], [1.748, 3.005, 5.557], [2.242, 13.016, 0.228], [13.415, 9.884, 10.865], [12.731, 4.661, 3.853], [6.261, 10.519, 14.245], [6.798, 9.431, 6.229], [14.415, 4.727, 7.68], [6.521, 13.061, 13.23], [2.651, 4.457, 9.878], [8.024, 5.617, 13.673], [13.2, 7.005, 8.626], [5.746, 9.603, 3.524], [6.412, 3.674, 4.048], [11.311, 10.836, 12.87], [9.651, 2.223, 4.637], [14.154, 8.704, 6.008], [8.419, 13.41, 6.249], [8.174, 11.098, 2.786], [12.876, 4.354, 14.017], [11.37, 7.155, 4.414], [0.894, 10.283, 7.633]]}}, "run_times": ["melt and quench on a learned NEP in LAMMPS, and an anneal on PET-MAD-S 1.6, 6 runs (100 atoms): 1,124 to 1,530 s each on 4 vCPUs (AMD EPYC).", "r²SCAN+rVV10 relaxation in VASP, 6 runs (100 atoms): 1,082 to 2,847 s each on 16 vCPUs (AMD EPYC, Intel Xeon).", "r²SCAN response to a field in VASP, 2 runs (100 atoms): 1,775 to 2,511 s each on 16 vCPUs (Intel Xeon).", "r²SCAN+rVV10 force constants in VASP (100 atoms): 1,352 s on 16 vCPUs (AMD EPYC).", "r²SCAN+rVV10 elastic constants in VASP, 6 runs (100 atoms): 1,106 to 2,262 s each on 16 vCPUs (AMD EPYC, Intel Xeon).", "HSE06 levels in VASP, 4 runs (100 atoms): 166 to 329 s each on 16 vCPUs (Intel Xeon).", "r²SCAN optical spectrum in VASP, 4 runs (100 atoms): 428 to 961 s each on 16 vCPUs (AMD EPYC, Intel Xeon).", "r²SCAN response to a field in VASP, with no result, 2 runs: 100 to 137 s each on 16 vCPUs (AMD EPYC, Intel Xeon)."]}